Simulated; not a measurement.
{"subject": "Segregation of Ti in place of Ni to the (011) twin boundary of NiSi (MnP type)", "series": ["Guests in place of Ni at the (011) twin boundary of NiSi (MnP type), in which the guest changes", "Ti in place of Ni at the grain boundaries of NiSi (MnP type), in which the boundary changes"], "method": "Plane-wave PAW r²SCAN, at a cutoff of 480 eV, with no spin–orbit coupling, zero-point energy or entropy. The periodic cell has 160 sites and one guest for every 0.66 nm² of the boundary, 8.3 Å from its images. Its size is fixed, and its second boundary, whose atoms are held, is 14.4 Å away. The learned potential PET-MAD proposed forms at the boundary from 36 starts. r²SCAN relaxed 6 of those forms, mostly the likeliest to be lowest. The perfect crystal, in a cell of 96 sites, was searched likewise. Throughout, the perfect crystal included, the guest replaces one Ni atom. It may prefer another sort of site, which isn't compared here. A guest beside a vacancy wasn't tried, and a large one may lie lower there. Relaxations ran to 0.015 eV/Å, looser than the program's default, on 6 k-points with a Gaussian smearing of 0.25 eV. Each energy is a single point on 31 k-points, at a smearing of 0.15 eV, with a search for lower electronic states, extrapolated to no smearing. In those the program solves a few k-points and interpolates to the rest, which isn't its default, and the search's trials take a coarser mesh. The other cells' meshes are about as dense. The other methods are such single points on r²SCAN's lowest structures, scaled to their own volume of NiSi: PBEsol (360 eV, lengths × 0.9978) and RPBE (360 eV, lengths × 1.0162). Neighbours are an element's atoms up to 1.25 times as far as its nearest. A segregation energy is a form's energy less that of the guest's lowest form in the perfect crystal, so a negative one means that the boundary binds it. Whether the guest would dissolve or precipitate isn't tested.", "known_errors": "In our tests on 6 cases in conducting compounds, twice the area moved the lowest segregation energy by 0.03 eV on average (3% of the mean size, and at most 0.05 eV), and the change in the work of separation by 0.02 eV on average (2% of the mean size, and at most 0.03 eV). Harder searches on other potentials found a form over 0.05 eV lower, in the bulk or at the boundary, in 1 of 20 random cases, and on the faces in 1 of 20. The wider cells were of NiAl, RuAl and TiN, the searches were in those, ZrN and TaN, and neither had a silicide or an antisite.", "lab_check": "Too few measurements could be compared to pass or fail our segregation energies in conducting compounds. Against the only one, a loosely measured free energy in NiAl, r²SCAN bound the guest too strongly, by 438% of the measured size.", "clean_boundary": {"method": "r²SCAN", "crystal": "MnP type", "disorientation_deg": 62.13, "energy_J_m2": 0.279, "excess_volume_A": 0.04, "work_of_separation_J_m2": 3.16, "roomiest_hole_radius_A": 1.95, "roomiest_hole_radius_in_the_bulk_A": 1.93, "repeat_in_coincidence_cells": 1, "found_by": "A search of 854 trials on interatomic potentials, ranked by the learned PET-MAD, varied the grains' slide, the boundary's number of atoms and its repeat, at the crystal's composition. r²SCAN relaxed the lowest candidates, and this is the lowest of those that ended soundly, or the simplest that ties with it."}, "in_the_perfect_crystal": [{"form": "in place of Ni", "r²SCAN": {"site_without_the_guest": {"neighbours": "6 Si at a mean 2.34 Å and 4 Ni at a mean 2.67 Å", "Voronoi_volume_A3": 11.5}, "guest_to_neighbours_A": {"Si": [2.41, 2.48, 2.48, 2.49, 2.49, 2.53], "Ni": [2.56, 2.64, 2.64, 2.83]}, "guest_Voronoi_volume_A3": 13.0, "largest_move_of_the_host_A": 0.22, "guest_Bader_charge_e": 1.25}}], "at_the_boundary": [{"form": "in place of Ni, on the plane (the roomiest site)", "such_places_per_nm2": 6.02, "r²SCAN": {"site_without_the_guest": {"neighbours": "6 Si at a mean 2.39 Å and 5 Ni at a mean 2.74 Å", "Voronoi_volume_A3": 12.0}, "guest_to_neighbours_A": {"Si": [2.47, 2.47, 2.48, 2.48, 2.65, 2.65], "Ni": [2.58, 2.64, 2.64, 2.9, 2.91]}, "guest_Voronoi_volume_A3": 13.5, "largest_move_of_the_host_A": 0.2, "guest_Bader_charge_e": 1.31, "segregation_energy_eV": -0.38}}, {"form": "in place of Ni, 2.7 Å from the plane", "such_places_per_nm2": 12.05, "r²SCAN": {"site_without_the_guest": {"neighbours": "6 Si at a mean 2.33 Å and 5 Ni at a mean 2.80 Å", "Voronoi_volume_A3": 11.6}, "guest_off_that_site_A": 0.34, "guest_to_neighbours_A": {"Si": [2.39, 2.47, 2.48, 2.51, 2.53, 2.59], "Ni": [2.6, 2.65, 2.78, 2.85, 3.0]}, "guest_Voronoi_volume_A3": 13.3, "largest_move_of_the_host_A": 0.35, "guest_Bader_charge_e": 1.27, "segregation_energy_eV": -0.28}}, {"form": "in place of Ni, 3.1 Å from the plane", "such_places_per_nm2": 12.05, "r²SCAN": {"site_without_the_guest": {"neighbours": "6 Si at a mean 2.33 Å and 4 Ni at a mean 2.68 Å", "Voronoi_volume_A3": 11.5}, "guest_to_neighbours_A": {"Si": [2.41, 2.45, 2.46, 2.49, 2.53, 2.54], "Ni": [2.6, 2.67, 2.69, 2.75, 3.23]}, "guest_Voronoi_volume_A3": 13.1, "largest_move_of_the_host_A": 0.22, "guest_Bader_charge_e": 1.26, "segregation_energy_eV": 0.09}}, {"form": "in place of Ni, on the plane (the tightest site)", "such_places_per_nm2": 6.02, "r²SCAN": {"site_without_the_guest": {"neighbours": "6 Si at a mean 2.30 Å and 5 Ni at a mean 2.80 Å", "Voronoi_volume_A3": 11.2}, "guest_to_neighbours_A": {"Si": [2.4, 2.4, 2.45, 2.45, 2.53, 2.53], "Ni": [2.47, 2.68, 2.68, 2.96, 2.96]}, "guest_Voronoi_volume_A3": 12.8, "largest_move_of_the_host_A": 0.3, "guest_Bader_charge_e": 1.25, "segregation_energy_eV": 0.27}}], "lowest_form": {"segregation_energy_eV": {"r²SCAN": -0.38, "PBEsol": -0.33, "RPBE": -0.3}, "agreement": "The methods agree on the sign. In r²SCAN, PBEsol and RPBE the boundary binds the guest. They span 0.08 eV, or 21% of the largest."}, "cohesion": {"method": "The cell is parted at the weakest cut that was found for the clean boundary (others may be as weak) by 13 Å of vacuum, with a dipole correction, and relaxed. The change in the work of separation is the guest's energy on the faces less that in its lowest form at the boundary (Rice and Wang's measure), so a positive one strengthens it and a negative one embrittles it. This is ideal brittle parting, with no plasticity, and it matters only as far as the guest gathers there. r²SCAN relaxed 2 of the potential's forms on the faces.", "lab_check": "Too few measurements could be compared to pass or fail our changes to cohesion in conducting compounds. r²SCAN had the right sign for 0 of 2 guests that mechanical tests find to strengthen NiAl's boundaries, or for 2 of 2 with the guest left where the cut finds it. No other compound was checked.", "with_the_guest_in_its_lowest_form_on_or_just_under_either_face": {"form": "in place of Ni, in the outermost plane of a face that ends in Si", "r²SCAN": {"site_without_the_guest": {"neighbours": "5 Si at a mean 2.28 Å and 4 Ni at a mean 2.76 Å"}, "guest_off_that_site_A": 0.75, "guest_to_neighbours_A": {"Si": [2.45, 2.47, 2.53, 2.62, 2.79], "Ni": [2.59, 2.79, 3.0]}, "largest_move_of_the_host_A": 0.22, "guest_Bader_charge_e": 1.3, "change_in_work_function_eV": -0.22, "segregation_energy_eV": -1.05}, "change_in_work_of_separation_eV_per_guest": {"r²SCAN": -0.68, "PBEsol": -0.66, "RPBE": -0.48}, "at_this_coverage": {"r²SCAN": {"J_m2": -0.16, "percent_of_the_clean_work": -5.2}}, "agreement": "The methods agree on the sign. In r²SCAN, PBEsol and RPBE it lowers the work of separation of the boundary. They span 0.20 eV, or 29% of the largest."}, "with_the_guest_left_where_that_cut_finds_it": {"form": "in place of Ni, in the outermost plane of a face that ends in Si", "r²SCAN": {"site_without_the_guest": {"neighbours": "5 Si at a mean 2.30 Å and 4 Ni at a mean 2.67 Å"}, "guest_off_that_site_A": 1.08, "guest_to_neighbours_A": {"Si": [2.43, 2.51, 2.58, 2.6], "Ni": [2.54, 2.74, 2.96]}, "largest_move_of_the_host_A": 0.21, "guest_Bader_charge_e": 1.32, "change_in_work_function_eV": -0.28, "segregation_energy_eV": -0.94}, "change_in_work_of_separation_eV_per_guest": {"r²SCAN": -0.57, "PBEsol": -0.49, "RPBE": -0.33}, "at_this_coverage": {"r²SCAN": {"J_m2": -0.14, "percent_of_the_clean_work": -4.4}}, "agreement": "The methods agree on the sign. In r²SCAN, PBEsol and RPBE it lowers the work of this parting, which isn't the easiest. They span 0.24 eV, or 42% of the largest."}}, "structure": {"about": "The lowest form at the boundary, relaxed in r²SCAN, in Å, from the guest outwards. The boundary is normal to z.", "cell": [[5.111, 6.496, 0.0], [-5.111, 6.496, 0.0], [0.0, 0.0, 28.746]], "atoms": "Ti 0.00 0.00 0.00; Si -0.91 -2.11 0.92; Si 0.90 -2.11 -0.92; Si 1.77 1.34 -1.10; Si -1.77 1.34 1.09; Ni 0.00 2.58 0.00; Ni 2.56 -0.65 -0.03; Ni -2.56 -0.65 0.03; Si 1.66 -0.31 2.04; Si -1.66 -0.31 -2.04; Ni -0.05 1.03 2.72; Ni 0.05 1.02 -2.72; Ni 0.03 -1.65 2.99; Ni -0.03 -1.65 -3.00; Si 0.98 2.94 1.96; Si -0.98 2.94 -1.97; Si 3.42 1.25 0.96; Si -3.42 1.25 -0.97; Ni 0.00 -4.06 0.00; Ni 2.54 3.17 -0.01; Ni -2.54 3.17 0.00; Si -3.56 -0.31 1.99; Si 3.56 -0.31 -2.00; Si -1.63 -0.36 3.84; Si 1.00 -3.57 1.96; Si 1.63 -0.37 -3.85; Si -1.00 -3.58 -1.96; Ni 2.53 1.58 3.10; Ni -2.53 1.58 -3.10; Ni -2.50 -2.25 2.72; Ni 2.50 -2.25 -2.72; Ni -2.63 1.58 3.16; Ni 2.63 1.58 -3.17; Ni 2.62 -2.27 2.75; Ni -2.62 -2.27 -2.76; Si -0.89 4.52 0.96; Si 0.89 4.52 -0.97; Si -0.91 2.87 3.88; Si 0.91 2.87 -3.88; Si 0.91 1.26 4.81; Si -0.91 1.25 -4.82; Si 3.48 -0.37 3.86; Si -3.48 -0.37 -3.87; Si -0.92 -3.57 3.85; Si 0.92 -3.58 -3.86; Si 1.61 -2.00 4.81; Si -1.61 -2.00 -4.81; Ni -0.04 -0.69 5.59; Ni 0.04 -0.70 -5.60; Ni 0.03 4.82 3.09; Ni -0.03 4.82 -3.10; Ni -0.07 -5.47 2.73; Ni 0.07 -5.47 -2.74; Si -3.48 -2.00 4.81; Si 3.47 -2.00 -4.82; Ni 0.00 6.41 0.00; Ni 2.51 -0.12 5.94; Ni -2.51 -0.12 -5.95; Ni -2.60 -0.11 5.93; Ni 2.60 -0.11 -5.93; Ni -2.53 2.55 5.61; Ni 2.53 2.55 -5.62; Ni 2.59 2.55 5.60; Ni -2.59 2.55 -5.61; Ni 0.04 3.14 5.96; Ni -0.04 3.14 -5.96; Ni 0.03 -3.36 5.95; Ni -0.03 -3.36 -5.96; Si -0.92 1.19 6.72; Si 0.92 1.19 -6.72; Si 0.88 -5.24 4.83; Si -0.88 -5.24 -4.84; Si -1.65 -2.05 6.72; Si 1.65 -2.05 -6.72; Si 0.91 -0.44 7.68; Si -0.91 -0.45 -7.68; Si 3.46 -2.06 6.72; Si -3.46 -2.06 -6.72; Ni -0.05 5.80 5.61; Ni 0.04 5.79 -5.61; Si 1.64 2.81 7.68; Si -1.64 2.81 -7.69; Si -0.93 -5.31 6.72; Si 0.93 -5.31 -6.73; Si 1.63 -3.69 7.69; Si -1.63 -3.69 -7.69; Si -4.20 -0.44 7.68; Si 4.20 -0.44 -7.69; Ni -0.05 -2.39 8.46; Ni 0.05 -2.39 -8.47; Ni -2.52 0.86 8.45; Ni 2.52 0.86 -8.46; Ni 2.59 0.86 8.45; Ni -2.59 0.86 -8.46; Ni 0.03 1.44 8.79; Ni -0.03 1.44 -8.80; Ni 2.51 -1.80 8.80; Ni -2.51 -1.80 -8.80; Ni -2.60 -1.80 8.79; Ni 2.59 -1.80 -8.80; Ni -0.04 4.10 8.46; Ni 0.04 4.10 -8.46; Si -0.91 -0.50 9.59; Si 0.91 -0.50 -9.59; Si -1.65 2.74 9.59; Si 1.65 2.74 -9.59; Ni 0.03 -5.05 8.80; Ni -0.03 -5.05 -8.80; Si -1.65 -3.75 9.59; Si 1.65 -3.75 -9.60; Si 4.20 -0.51 9.59; Si -4.20 -0.51 -9.59; Si 1.62 1.10 10.54; Si -1.62 1.10 -10.54; Si 0.93 -2.15 10.54; Si -0.93 -2.15 -10.54; Si -3.49 1.10 10.54; Si 3.49 1.10 -10.54; Si 0.93 4.35 10.54; Si -0.93 4.35 -10.54; Ni -0.04 2.42 11.30; Ni 0.04 2.42 -11.31; Ni -2.52 -0.83 11.31; Ni 2.52 -0.83 -11.31; Ni 2.59 -0.83 11.31; Ni -2.59 -0.83 -11.31; Ni 0.06 -0.28 11.69; Ni -0.06 -0.28 -11.70; Ni -0.04 -4.08 11.30; Ni 0.04 -4.08 -11.31; Ni 2.49 2.96 11.69; Ni -2.49 2.96 -11.70; Ni -2.62 2.96 11.69; Ni 2.62 2.96 -11.70; Si -1.57 1.04 12.41; Si 1.57 1.04 -12.42; Si -0.99 -2.20 12.41; Si 0.99 -2.20 -12.42; Si 3.54 1.04 12.41; Si -3.54 1.04 -12.42; Si -0.99 4.29 12.41; Si 0.99 4.29 -12.42; Ni 0.06 6.21 11.69; Ni -0.06 6.21 -11.69; Si 1.68 -0.49 13.42; Si -1.68 -0.49 -13.42; Si 0.88 2.76 13.42; Si -0.88 2.76 -13.42; Si -3.43 -0.49 13.42; Si 3.43 -0.49 -13.42; Si 0.88 -3.73 13.42; Si -0.88 -3.73 -13.42; Ni 0.00 0.84 14.37; Ni 0.00 -1.76 14.37; Ni 2.56 1.49 14.37; Ni -2.56 1.49 14.37; Ni 2.56 -2.41 14.37; Ni -2.56 -2.41 14.37; Ni 0.00 4.73 14.37; Ni 0.00 -5.66 14.37"}, "run_times": ["relaxations with the learned potential PET-MAD, which propose the guest's sites, 3 runs (96 to 160 atoms): 142 to 368 s each on 16 vCPUs (AMD EPYC).", "r²SCAN relaxation, 10 runs (96 to 160 atoms): 98 to 702 s each on 8 vCPUs (AMD EPYC, Intel Xeon).", "r²SCAN single point, with a search for lower electronic states, in the DFT code, 2 runs (96 atoms): 336 to 769 s each on 8 vCPUs (AMD EPYC).", "PBEsol stresses of the perfect crystal, for its lattice, in the DFT code (8 atoms): 54 s on 16 vCPUs (AMD EPYC).", "PBEsol single point, with a search for lower electronic states, in the DFT code, 2 runs (96 atoms): 165 to 267 s each on 8 vCPUs (AMD EPYC).", "RPBE stresses of the perfect crystal, for its lattice, in the DFT code (8 atoms): 49 s on 16 vCPUs (AMD EPYC).", "RPBE single point, with a search for lower electronic states, in the DFT code, 2 runs (96 atoms): 156 to 266 s each on 8 vCPUs (AMD EPYC).", "r²SCAN single point, with a search for lower electronic states, in the DFT code, 2 runs (160 atoms): 39 to 70 s each on one H200.", "r²SCAN single point, with a search for lower electronic states, in the DFT code, 4 runs (160 atoms): 719 to 1,138 s each on 16 vCPUs (AMD EPYC, Intel Xeon).", "PBEsol single point, with a search for lower electronic states, in the DFT code (160 atoms): 442 s on 16 vCPUs (Intel Xeon).", "PBEsol single point, with a search for lower electronic states, in the DFT code, 2 runs (160 atoms): 21 to 27 s each on one H200.", "RPBE single point, with a search for lower electronic states, in the DFT code (160 atoms): 565 s on 16 vCPUs (Intel Xeon).", "RPBE single point, with a search for lower electronic states, in the DFT code, 2 runs (160 atoms): 23 to 34 s each on one H200.", "r²SCAN relaxation (160 atoms): 13 s on one H200.", "r²SCAN relaxation, 3 runs (160 atoms): 260 to 439 s each on 16 vCPUs (AMD EPYC, Intel Xeon).", "r²SCAN single point, with a search for lower electronic states, in the DFT code, 2 runs (160 atoms): 72 to 78 s each on one H100.", "PBEsol single point, with a search for lower electronic states, in the DFT code, 2 runs (160 atoms): 30 to 33 s each on one H100.", "RPBE single point, with a search for lower electronic states, in the DFT code, 2 runs (160 atoms): 32 to 33 s each on one H100."]}